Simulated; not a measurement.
{"formula": "Zr4PtAg", "space_group": "P4/mmm", "property": "relaxed structure and formation energy", "method": {"name": "r²SCAN", "program": "dft", "known_error": "On alloys and other crystals with few anions or none in our tests, it missed measured formation enthalpies by 0.05 eV per atom and volumes by 1.5% on average. Its competing phases and elements may have used any of our builds. Put on one zero, their energies agreed within 0.13 meV per atom in nine of ten, but about one magnetic run in fifty ended in another state."}, "notes": ["A learned potential took the relaxation's first steps, and DFT finished it. No distortion of lower symmetry was looked for, except any that an order of spins or orbitals brings, so the crystal may be unstable against one.", "The values with spin–orbit coupling rest on a further run, with no atom moved. All the others leave it out.", "The hull is built from a list of measured and predicted phases of these elements, in the same method. Most of those were relaxed by a learned potential and then loosely by DFT, which in a few left the potential's cell as it was.", "In our tests the cohesive energies of 22 transition metals missed by 0.4 eV per atom on average, and a compound carries its elements' errors in proportion.", "The states at the Fermi level are averaged over about 0.1 eV.", "A label such as Zr1 counts that element's sites, in the structure's order.", "The formation energy is relative to ω-Zr (lower in r²SCAN than its usual form), fcc Pt and fcc Ag.", "Our list of phases has no other structure of this formula, so none was compared."], "values": {"formation_energy_eV_per_atom": -0.433, "energy_above_hull_meV_per_atom": 28, "cohesive_energy_eV_per_atom": 5.65, "band_gap_eV": 0.0, "states_at_fermi_level_per_eV_per_atom": 0.48, "unenhanced_sommerfeld_coefficient_mJ_per_K2_per_mol_of_atoms": 1.13, "density_g_per_cm3": 8.93, "volume_Å3_per_atom": 20.69, "magnetic_order": "none", "formation_energy_with_spin_orbit_eV_per_atom": -0.427, "band_gap_with_spin_orbit_eV": 0.0, "states_at_fermi_level_with_spin_orbit_per_eV_per_atom": 0.49, "dimensions_of_bonding": 3, "is_polar": false, "nearest_neighbours_Å": {"Zr–Pt": 2.88, "Zr–Ag": 3.02}, "neighbours": {"Zr1": "4 Ag at 3.02 Å, 9 Zr (4 at 3.11, 4 at 3.33 and 1 at 3.78 Å) and 1 Pt at 3.70 Å", "Zr2": "4 Pt at 2.88 Å and 9 Zr (4 at 3.11 and 5 at 3.33 Å)", "Pt": "8 Zr at 2.88 Å and 4 Pt at 3.33 Å", "Ag": "8 Zr at 3.02 Å and 4 Ag at 3.33 Å [cuboctahedron]"}, "lowest_mixture_of_other_formulas": [{"formula": "Zr2Ag", "space_group": "I4/mmm", "share_of_atoms": 0.5, "formation_energy_eV_per_atom": -0.097, "structure_is_from": "the Materials Project"}, {"formula": "Zr2Pt", "space_group": "I4/mcm", "share_of_atoms": 0.5, "formation_energy_eV_per_atom": -0.825, "structure_is_by_analogy": true}], "energy_above_that_mixture_meV_per_atom": 28}, "structure": {"cell": {"a": 3.332, "c": 11.18}, "sites": [["Zr", "2g", 0, 0, 0.3311], ["Zr", "2h", 0.5, 0.5, 0.1489], ["Pt", "1a", 0, 0, 0], ["Ag", "1d", 0.5, 0.5, 0.5]], "relaxed_in": "r²SCAN", "before_relaxation": {"source": "a calculated one from the Open Quantum Materials Database", "space_group": "P4/mmm", "cell": {"a": 3.338, "c": 11.251}, "sites": [["Zr", "2g", 0, 0, 0.3311], ["Zr", "2h", 0.5, 0.5, 0.1492], ["Pt", "1a", 0, 0, 0], ["Ag", "1d", 0.5, 0.5, 0.5]]}}, "notes_on_the_results": {"notes": ["No lower state came from starting with parallel spins."]}, "run_times": {"relaxation_and_ground_state": ["The learned potential PET-MAD, first guess at the structure, which DFT may not use (6 atoms): 14 s on 4 vCPUs (AMD EPYC).", "r²SCAN single point, 5 runs (6 atoms): from 6 s (256 k-points, light settings) to 14 s (726 k-points) on 4 vCPUs (AMD EPYC), summing to 51 s.", "r²SCAN relaxation (6 atoms, 288 k-points, 5 steps): 13 s on 4 vCPUs (AMD EPYC).", "r²SCAN single point with band energies (6 atoms, 392 k-points, bands at 164 k-points): 14 s on 4 vCPUs (AMD EPYC).", "r²SCAN single point with density of states (6 atoms, 144 k-points, 1,152-point k-mesh for the density of states): 11 s on 4 vCPUs (AMD EPYC).", "r²SCAN+SOC single point with density of states (6 atoms, 144 k-points, 1,152-point k-mesh for the density of states): 12 s on 16 vCPUs (AMD EPYC).", "Together these used 10 vCPU-minutes."]}}